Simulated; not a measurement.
{"formula": "MoCr2Pd9", "space_group": "P4/mmm", "property": "altermagnetism and spin splitting", "method": {"name": "r²SCAN", "program": "dft", "known_error": "Its classing of a given order agreed with a second analysis for all 137 antiferromagnets in our tests, so it is as sure as the calculated order and structure."}, "notes": ["The remaining notes are on the crystal's structure and ground state.", "r²SCAN puts the magnetic metals Cr, Fe and Co too low in energy beside many of their compounds, so one that has been made can seem unstable, most of all where that element is among its competing phases.", "r²SCAN can give a metal moments that are too large, or that the real one lacks, and can choose the wrong order."], "structure": {"cell": {"a": 3.895, "c": 11.756}, "sites": [["Mo", "1a", 0, 0, 0], ["Cr", "2g", 0, 0, 0.3382], ["Pd", "1c", 0.5, 0.5, 0], ["Pd", "2e", 0, 0.5, 0.5], ["Pd", "2h", 0.5, 0.5, 0.3314], ["Pd", "4i", 0, 0.5, 0.1628]], "relaxed_in": "r²SCAN", "starting_structure": "a calculated one from the Alexandria database"}, "values": {"is_altermagnet": false, "largest_spin_moment_within_a_sphere_μB": 3.46}, "ground_state": {"method": "r²SCAN", "program": "dft", "energy_above_hull_meV_per_atom": 22, "magnetic_order": "antiferromagnetic"}, "notes_on_the_results": {"notes": ["In the calculated order, spins are opposed in all of the Cr–Cr pairs at 3.80 Å and in all at 3.89 Å. The real crystal's pattern can be another.", "It isn't an altermagnet, since a translation takes one spin's atoms to the other's, which makes the two spins' bands the same at every k-point. None of the orders that were searched is one."]}}